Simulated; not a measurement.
{"formula": "BaAgAs", "space_group": "P6_3/mmc", "property": "Bader charges", "method": {"name": "r²SCAN+rVV10, with Bader's analysis of the density", "program": "our DFT code", "known_error": "In our tests on over 100 crystals, our DFT code's and VASP's mean charges of an element differed by 0.01 e in the median, and by about 0.3 e at most, in perchlorates, where our DFT code's match a calculation with all the electrons."}, "notes": ["A Bader charge is not an oxidation state: in a salt it's usually smaller, and in an alloy it also counts how the atoms share the space.", "Our own script averages the atoms' charges, and gives any maximum of the density on a bond between two like atoms of a non-metal or metalloid to those atoms."], "caution": "The crystal's structure or ground state is in some doubt; see the notes after the results.", "values": {"mean_charges_e": {"Ba": 1.34, "Ag": -0.2, "As": -1.13}, "mean_basin_volumes_Å3": {"Ba": 26.8, "Ag": 24.1, "As": 31.1}}, "structure": {"cell": {"a": 4.608, "c": 8.907}, "sites": [["Ba", "2a", 0, 0, 0], ["Ag", "2c", "1/3", "2/3", 0.25], ["As", "2d", "1/3", "2/3", 0.75]], "relaxed_in": "r²SCAN+rVV10", "starting_structure": "a measured one from the Crystallography Open Database"}, "ground_state": {"method": "r²SCAN+rVV10", "program": "our DFT code", "energy_above_hull_meV_per_atom": 0, "magnetic_order": "none"}, "notes_on_the_results": {"notes": ["The remaining notes are on the crystal's structure and ground state.", "In r²SCAN+rVV10, a gap as narrow as this crystal's is often half the real one, or less."]}, "run_times": {"this_property": ["Our DFT code, r²SCAN+rVV10 single point with Bader charges (6 atoms, 320 k-points): 14 s on 4 vCPUs (Intel Xeon)."]}}